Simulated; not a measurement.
{"formula": "IrF4", "space_group": "Fdd2", "property": "vacancy", "of": {"defect": "F vacancy", "site": ["F", "16b", 0.1232, 0.4196, 0.7175], "charge": 0}, "method": {"name": "r²SCAN supercell, relaxed in a fixed cell", "program": "dft", "known_error": "In 25 pure metals the vacancy's energy was 0.3 eV from the measured one on average and up to 1.1 eV off, and five vacancies other than O's in compounds with a gap were 0.2 to 1.1 eV too low; no alloy or metallic compound was checked, and of magnetic compounds only two oxides, whose O vacancies were 0.3 and 0.9 eV too high."}, "notes": ["It is in a ferromagnetic supercell of 80 atoms that repeats every 10.9 Å.", "In the compound the chemical potential of F is at most its element's, and wherever it is lower, the vacancy costs less by as much.", "Only the neutral defect was calculated, though in a crystal with a gap a charged one may cost less.", "An element's sites are numbered in the order in which the structure lists them.", "The values leave out spin–orbit coupling.", "The remaining notes are on the crystal's structure and ground state.", "The ground state's two gaps alone don't show whether spin–orbit coupling has inverted the bands.", "With spin–orbit coupling a gap in r²SCAN is usually too narrow, unless the bands are inverted, so it needn't be nearer the real one than the gap without.", "The magnetic orders were compared without spin–orbit coupling, which is strong on Ir, and can change which is lowest.", "r²SCAN can choose the wrong magnetic order, or give one to a crystal that really has none."], "caution": "The crystal's structure or ground state is in some doubt; see the notes after the results.", "values": {"formation_energy_with_its_atom_put_in_its_element_eV": 3.14, "the_same_with_no_atom_moved_eV": 3.4, "element_as": "F₂ molecules", "change_of_net_moment_muB": 1.0}, "structure": {"cell": {"a": 9.235, "b": 9.684, "c": 5.727}, "sites": [["Ir", "8a", 0, 0, 0], ["F", "16b", 0.1246, 0.1688, 0.9963], ["F", "16b", 0.1232, 0.4196, 0.7175]], "relaxed_in": "r²SCAN", "starting_structure": "a calculated one from the Materials Project"}, "ground_state": {"method": "r²SCAN", "program": "dft", "energy_above_hull_meV_per_atom": 0, "magnetic_order": "ferromagnetic"}, "notes_on_the_results": {"notes": ["Of the sites that DFT relaxed, the cheapest is F2.", "Relaxing moves the nearest atom, Ir, by 0.01 Å inwards.", "The crystal's gap in r²SCAN is 0.36 eV, and the vacancy leaves 1.0 electrons in it, about 0.1 eV above the valence band.", "A learned potential (PET-OMat) gave DFT its first guesses, and found no other low minimum by pushing the atoms around this vacancy. Also relaxed: F1, 0.95 eV higher (its largest move is Ir's 0.64 Å, its shortest new contact is Ir–Ir at 2.62 Å and its highest filled level lies about 0.1 eV above the valence band).", "The remaining notes are on the crystal's structure and ground state.", "Without a U, the gap in r²SCAN of a compound with moments on an open d shell can be several times too narrow."]}, "run_times": {"this_property": ["The learned potential PET-OMat, relaxations of a supercell with a vacancy (79 atoms, 2 defect positions): 2.9 min on 16 vCPUs (AMD EPYC).", "r²SCAN relaxation in a fixed cell, 5 runs (16 k-points, spin-polarised): from 1.9 min (79 atoms, 5 steps) to 5.9 min (79 atoms, 17 steps) on 16 vCPUs (AMD EPYC), summing to 16 min.", "r²SCAN single point, 8 runs (79 atoms, spin-polarised): from 59 s (16 k-points) to 4.7 min (45 k-points) on 16 vCPUs (AMD EPYC), summing to 16 min.", "r²SCAN single point (10 atoms, 128 k-points, spin-polarised): 14 s on 4 vCPUs (AMD EPYC).", "Together these used 9.5 vCPU-hours.", "Its runs, timed or not, include those on the perfect crystal, but not any shared ones behind its element's energy."]}}